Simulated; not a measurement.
{"formula": "AgGaO2", "space_group": "R-3m", "property": "electronic permittivity and Born charges", "method": {"name": "HSE06 perturbation theory, with the ions held, on the structure from r²SCAN", "program": "dft", "known_error": "In our tests of HSE06 on 19 crystals without moments, the electronic permittivity was typically 2% from the measured one, and at worst 35% too low."}, "notes": ["The indices and the reflectance, at normal incidence, hold well below the gap and above the vibrations, and the polarisability is by Clausius and Mossotti's relation. A single permittivity is a mean over directions, and the single index and the reflectance follow from the mean electronic permittivity. The principal indices are listed lowest first, and the birefringence is their spread.", "Tensors have x along a and y in the plane of a and b, and a Born tensor is that of the atom at its site's listed position, with a row for each direction of the field.", "The structure's stability wasn't tested in HSE06.", "The remaining notes are on the crystal's structure and ground state.", "r²SCAN puts Cu's and Ag's filled d levels too high, so such a compound's gap is typically 0.8 to 1.5 eV too narrow, and can close."], "caution": "Some of these results are doubtful; see the notes after them.", "structure": {"cell": {"a": 2.984, "c": 18.626}, "sites": [["Ag", "3a", 0, 0, 0], ["Ga", "3b", 0, 0, 0.5], ["O", "6c", 0, 0, 0.1128]], "relaxed_in": "r²SCAN", "starting_structure": "a calculated one from the Open Quantum Materials Database"}, "values": {"electronic_permittivity": 5.07, "refractive_index": 2.25, "principal_refractive_indices": [2.193, 2.279, 2.279], "birefringence": 0.086, "reflectance_below_the_gap": 0.148, "electronic_polarisability_Å3_per_formula_unit": 6.58, "electronic_permittivity_tensor": [[5.2, 0, 0], [0, 5.2, 0], [0, 0, 4.81]], "born_charges_e": [{"site": "Ag", "mean": 1.17, "tensor": [[0.78, 0, 0], [0, 0.78, 0], [0, 0, 1.93]]}, {"site": "Ga", "mean": 3.27, "tensor": [[3.47, 0, 0], [0, 3.47, 0], [0, 0, 2.86]]}, {"site": "O", "mean": -2.22, "tensor": [[-2.13, 0, 0], [0, -2.13, 0], [0, 0, -2.39]]}]}, "ground_state": {"method": "r²SCAN", "program": "dft", "energy_above_hull_meV_per_atom": 0, "magnetic_order": "none"}, "notes_on_the_results": {"notes": ["Where the gap without exact exchange is narrow or closed, as it is here, HSE06's electronic permittivity can be far off."]}, "run_times": {"this_property": ["HSE06 single point (4 atoms, 100 k-points): 7 s on 16 vCPUs (Intel Xeon).", "HSE06 DFPT permittivity and Born charges with their ground state, 2 runs (4 atoms): 65 s (100 k-points) and 5.5 min (432 k-points, 576-point k-mesh for the field's response in a reduced basis, 48-point k-mesh for the exact exchange in that response) on 16 vCPUs (Intel Xeon).", "Together these used 1.8 vCPU-hours."]}}